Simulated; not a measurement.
{"formula": "BiFeO3", "space_group": "P4mm", "property": "spontaneous polarisation and its reversal", "method": {"name": "r²SCAN+U (U = 2.5 eV on Fe), with a search for a non-polar structure from which the Berry phase could be followed, at 0 K", "program": "The DFT code, with our own scripts for that search", "known_error": "The error of these figures isn't known, since our tests against measurement counted no such run."}, "notes": ["The values leave out spin–orbit coupling.", "The remaining notes are on the crystal's structure and ground state.", "In our tests on oxides, the gap in r²SCAN with a U missed measured ones by 0.5 eV on average, and was about as often too wide as too narrow.", "With spin–orbit coupling a gap in r²SCAN+U is usually too narrow, so it needn't be nearer the real one than the gap without.", "r²SCAN+U can choose the wrong magnetic order, or give one to a crystal that really has none."], "structure": {"cell": {"a": 3.721, "c": 4.788}, "sites": [["Bi", "1a", 0, 0, 0], ["Fe", "1b", 0.5, 0.5, 0.4299], ["O", "1b", 0.5, 0.5, 0.8123], ["O", "2c", 0.5, 0, 0.2826]], "relaxed_in": "r²SCAN+U (U = 2.5 eV on Fe)", "starting_structure": "a calculated one from the Open Quantum Materials Database"}, "values": {"spontaneous_polarisation_μC_per_cm2": null, "switching_barrier_upper_bound_meV_per_atom": null, "polar_well_depth_upper_bound_meV_per_atom": null, "ideal_switching_field_upper_bound_MV_per_cm": null}, "ground_state": {"method": "r²SCAN+U", "program": "dft", "energy_above_hull_meV_per_atom": 19, "magnetic_order": "antiferromagnetic"}, "notes_on_the_results": {"notes": ["No polarisation or barrier is given. The reference is a non-polar structure halfway to the reversed crystal, but it came out with no gap, or one under 0.15 eV, which in a magnet may be a failing of the calculation. Routes that move the atoms far, as a large turn of a group does, or that shear the cell much, as sliding layers do, aren't tried.", "Relaxed with its symmetry held, the reference has space group Pm-3m, and came out 218 meV per atom above the crystal.", "With its own axes and origin, it has a = 3.906 Å, with Bi at 1a (0, 0, 0), Fe at 1b (0.5, 0.5, 0.5) and O at 3c (0, 0.5, 0.5).", "The calculations for this reference didn't settle, so no depth is given for the polar well.", "The remaining notes are on the crystal's structure and ground state.", "Another structure of this formula, a measured one (COD 2102909) in space group R3c, lies 15 meV per atom below the crystal."]}, "run_times": {"this_property": ["r²SCAN+U relaxation, 2 runs (10 atoms, spin-polarised): 55 s (144 k-points, 4 steps) and 56 s (72 k-points, 12 steps) on 4 vCPUs (AMD EPYC).", "r²SCAN+U relaxation (10 atoms, 300 k-points, spin-polarised, 2 steps): 14 s on 16 vCPUs (AMD EPYC).", "r²SCAN+U single point with band energies (10 atoms, 300 k-points, bands at 119 k-points, spin-polarised): 9 s on 16 vCPUs (AMD EPYC).", "r²SCAN+U single point with band energies, 2 runs (10 atoms, 300 k-points, spin-polarised): 18 s (bands at 14 k-points) and 20 s (bands at 31 k-points) on 4 vCPUs (AMD EPYC).", "Together these used 16 vCPU-minutes."]}}